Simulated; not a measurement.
{"formula": "Mg3Pd2Ga9", "space_group": "Immm", "property": "plasma frequency and Fermi velocity", "method": {"name": "r²SCAN", "program": "The DFT code and BoltzTraP2 26.3.1", "known_error": "In our tests on 28 metals, its plasma frequencies missed the measured ones by 13% in the median and were mostly too high, most of all in the magnets Fe and FeSn, at 1.7 and 2.6 times the measured."}, "notes": ["BoltzTraP2 interpolated the bands from 1031 irreducible k-points. The sums over the Fermi surface are at 300 K, without spin–orbit coupling. The plasma frequency is Drude's, unscreened. All electrons are taken to have one mean free path λ, which isn't calculated. Correlations that make electrons heavier are left out."], "values": {"plasma_frequency_eV": 5.01, "rms_fermi_velocity_1e5_m_per_s": 8.61, "resistivity_times_mean_free_path_1e-16_ohm_m2": 17.4, "lowest_plasma_frequency_eV": 4.51, "highest_plasma_frequency_eV": 5.62, "resistivity_times_mean_free_path_along_best_axis_1e-16_ohm_m2": 14.4, "resistivity_times_mean_free_path_along_worst_axis_1e-16_ohm_m2": 21.2}, "structure": {"cell": {"a": 4.116, "b": 9.779, "c": 11.855}, "sites": [["Mg", "2a", 0, 0, 0], ["Mg", "4i", 0, 0, 0.3015], ["Pd", "4h", 0, 0.1677, 0.5], ["Ga", "2d", 0.5, 0, 0.5], ["Ga", "8l", 0, 0.2858, 0.1408], ["Ga", "8l", 0, 0.3715, 0.3516]], "relaxed_in": "r²SCAN", "starting_structure": "a calculated one from the Alexandria database"}, "ground_state": {"method": "r²SCAN", "program": "dft", "energy_above_hull_meV_per_atom": 18, "magnetic_order": "none"}, "notes_on_the_results": {"notes": ["The plasma frequency is 5.62 eV along a, 4.84 along c and 4.51 along b, with a root mean square of 5.01. On their own k-mesh, these sums have 0.22 states per eV and atom at the Fermi level.", "The resistivity times λ is 14.4 × 10⁻¹⁶ Ω m² along a, 18.1 along c and 21.2 along b, with a harmonic mean of 17.4."]}, "run_times": {"this_property": ["r²SCAN single point with band energies, 7 runs (14 atoms, 192 k-points): from 10 s (bands at 60 k-points) to 44 s (bands at 1,031 k-points) on 16 vCPUs (AMD EPYC), summing to 2.6 min.", "BoltzTraP2, band interpolation and Boltzmann transport, 4 runs (14 atoms, 7 bands): from 8 s (60 irreducible k-points) to 15 s (1,031 irreducible k-points) on 4 vCPUs (AMD EPYC), summing to 45 s.", "Together these used 44 vCPU-minutes."]}}